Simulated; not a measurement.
{"formula": "YCuHfS4", "space_group": "Imma", "property": "lattice thermal conductivity", "of": {"temperature_K": 600}, "method": {"name": "the phonons' Boltzmann equation with three-phonon, four-phonon and isotope scattering, and wave-like tunnelling between branches, on forces from r²SCAN", "program": "The DFT code, phono3py 4.13 and FourPhonon 1.3, with our own scripts for the force constants", "known_error": "In our tests near 300 K, some in PBEsol, crystals that were too anharmonic for this method or had imaginary modes came out at 0.3 to 4 times the measured value."}, "notes": ["The crystal is taken as perfectly ordered, and any mixing of its elements on one kind of site, as in a solid solution, would usually lower the conductivity, and greatly if their masses differ widely.", "An element's sites are numbered in the order in which the structure lists them.", "Wavevectors q are in the reciprocal axes of the conventional cell.", "The values leave out spin–orbit coupling.", "The remaining notes are on the crystal's structure and ground state.", "r²SCAN puts Cu's and Ag's filled d levels too high, so such a compound's gap is typically 0.6 to 1.1 eV too narrow, and can close."], "caution": "Some of these results are doubtful; see the notes after them.", "values": {"conductivity_W_per_m_K": null}, "structure": {"cell": {"a": 7.431, "b": 7.594, "c": 10.681}, "sites": [["Y", "4a", 0, 0, 0], ["Cu", "4e", 0, 0.25, 0.6212], ["Hf", "4c", 0.25, 0.25, 0.25], ["S", "8h", 0, 0.0138, 0.2552], ["S", "8i", 0.244, 0.25, 0.4873]], "relaxed_in": "r²SCAN", "starting_structure": "a calculated one from the Alexandria database"}, "ground_state": {"method": "r²SCAN", "program": "dft", "energy_above_hull_meV_per_atom": 10, "magnetic_order": "none"}, "notes_on_the_results": {"notes": ["The conductivity isn't settled, since at 600 K the calculated widths of its phonons are on average 9.2% of their frequencies, and we trust this perturbation theory only up to 8%. Without four-phonon scattering, whose calculated rates are unsure once they are so high, the mean width would be 5.6%. The fitted force constants give no imaginary phonon.", "The solution itself came to 1.23 W/(m K), as a mean over directions. That and the figures below may be far off, and count as no values. In our tests, crystals that were too anharmonic mostly came out at 0.4 to 0.9 times their measured conductivities, but CuI at 4 times. The force constants were fitted to the forces in 100 randomly displaced supercells, without the long-range forces of Born charges, for which the crystal's gap in r²SCAN is too narrow.", "By direction, the solution came to 1.46 W/(m K) along a, 1.11 along b and 1.13 along c.", "The heat capacity is 1.88 MJ/(m³ K). In displacements as large as classical thermal motion's, the cubic forces are 26% of the harmonic ones. The strongest bonds set that figure, which says little of a loosely held atom. Over all the modes, most of which carry little heat, the phonons' widths are on average 9.2% of their frequencies, and would be 5.6% without four-phonon scattering. Four-phonon collisions make 20% of the scattering of those that carry the heat.", "Half of the heat is carried by phonons below 33 cm⁻¹, and nine tenths below 117, in a spectrum that reaches 362. Half is carried by free paths of over 27 nm, in modes that hold 0.34% of the heat capacity. Half is carried by phonons that are faster than 2.3 km/s, and half by those that live longer than 10 ps. These medians follow whichever modes still carry the heat, so more scattering can raise them.", "By frequency, in steps of 25 cm⁻¹ from zero, the shares of the heat are 37, 37, 11, 2, 3, 1, 1, 2 and 1%, with 4% above 225. By branch, counted from the lowest at each wavevector, the first 6 carry 33, 38, 12, 2, 1 and 1%, and the other 36 together 14%.", "These are the 8 modes with the largest shares of the heat on this mesh of 630 wavevectors, each with its number of equivalent wavevectors, its frequency, speed and lifetime, and their joint share: branch 2 at q = (1/9, 0, 0), ×2, 15 cm⁻¹, 2.9 km/s, 90 ps, 5.0%; branch 1 at q = (1/9, 0, 0), ×2, 12 cm⁻¹, 2.4 km/s, 110 ps, 4.5%; branch 2 at q = (0, 0, 1/5), ×2, 18 cm⁻¹, 2.8 km/s, 61 ps, 4.2%; branch 1 at q = (0, 1/7, 0), ×2, 15 cm⁻¹, 2.3 km/s, 82 ps, 4.1%; branch 1 at q = (1/9, 1/7, 1/5), ×8, 24 cm⁻¹, 2.3 km/s, 19 ps, 2.7%; branch 2 at q = (0, 1/7, 1/5), ×4, 22 cm⁻¹, 2.3 km/s, 34 ps, 2.7%; branch 2 at q = (1/9, 0, 1/5), ×4, 21 cm⁻¹, 2.5 km/s, 27 ps, 2.5%; branch 2 at q = (1/9, 1/7, 0), ×4, 22 cm⁻¹, 2.6 km/s, 23 ps, 2.3%. The modes nearest Γ also stand for the longer waves that the mesh misses, so their shares, and those of the lowest frequencies, depend on the mesh. The four-phonon rates are sampled at random, so the lifetime and share of a mode that is scattered mostly that way can be far off.", "It would be 26% higher without four-phonon scattering, the same with one isotope of each element, and the same by relaxation times, which treat every collision as resisting the flow. Tunnelling between modes gives 22% of it, or 0.27 W/(m K), which is left out of the shares of the heat above. Our own correction for the longest sound waves, which phono3py's mesh samples poorly, gives 13% of the conductivity. In grains of 100 nm, whose walls scatter every phonon, it is 0.94 W/(m K), or 76% as much. That includes 0.27 W/(m K) of tunnelling, which was calculated again with the walls' scattering added to the modes' widths. Of the heat in those grains, tunnelling aside, half is carried below 41 cm⁻¹ and nine tenths below 181, and the lowest three branches carry 75%. With tunnelling, the conductivity within such a grain is 1.08 W/(m K) along a, 0.89 along b and 0.86 along c. Tunnelling isn't calculated again for the mean values without four-phonon scattering and with one isotope of each element, but is held at 0.27 W/(m K).", "By the fitted force constants, the lowest optical mode at Γ is 53 cm⁻¹, with 60% of its kinetic energy on Hf, 26% on Y and 15% on S (10% on S2); and the lowest mode of the waves that double the cell, at q = (0, 1/2, 1/2), is 43 cm⁻¹, moving the atoms mostly along a, with 56% of its kinetic energy on Hf, 20% on S (10% on S1) and 18% on Y. A mode can be low because its atoms are heavy, so these shares needn't show which atom is held most loosely.", "At 600 K its phonons are strongly damped. Heat then also shifts their frequencies, which is left out, and can change the value by a third or more.", "A separate calculation of its harmonic spectrum, by frozen waves, found no imaginary mode at its own wavevectors."]}, "run_times": {"this_property": ["Drawing of randomly displaced supercells: 1 s on 4 vCPUs (AMD EPYC).", "r²SCAN single point, 104 runs: from 15 s (42 atoms, 24 k-points) to 99 s (70 atoms, 36 k-points) on 16 vCPUs, summing to 75 min.", "phono3py and FourPhonon, phonon Boltzmann transport with three-phonon scattering and randomly sampled four-phonon processes, after a fit of force constants to given forces (14 atoms, 630 three-phonon q-points): 5.0 min on 16 vCPUs (AMD EPYC).", "Together these used 21 vCPU-hours."]}}